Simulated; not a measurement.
{"formula": "KVHSe2O7", "space_group": "P2_1/m", "property": "relaxed structure and formation energy", "method": {"name": "r²SCAN+U (U = 1 eV on V)", "program": "dft", "known_error": "On oxides and halides with a U in our tests, it missed measured formation enthalpies by 0.03 eV per atom and volumes by 1% on average. Its competing phases and elements may have used any of our builds. Put on one zero, their energies agreed within 0.13 meV per atom in nine of ten, but about one magnetic run in fifty ended in another state."}, "notes": ["A learned potential took the relaxation's first steps, and DFT finished it. No distortion of lower symmetry was looked for, except any that an order of spins or orbitals brings, so the crystal may be unstable against one.", "The hull is built from a list of measured and predicted phases of these elements, in the same method. Most of those were relaxed by a learned potential and then loosely by DFT, which in a few left the potential's cell as it was.", "The energies of the metals with a U, and of O₂, F₂ and Cl₂, each have a shift that is fitted to measured formation enthalpies.", "A label such as O1 counts that element's sites, in the structure's order.", "The formation energy is relative to bcc K, V's fitted energy, H₂ molecules, trigonal Se and O₂'s fitted energy.", "Our list of phases has no other structure of this formula, so none was compared.", "In our tests on six oxides and oxyhalides of Ti or V with one d electron, the gap in r²SCAN with a U was 0.1 to 0.7 eV too narrow in three, but about 0.8 too wide in the three whose measured gaps are only 0.1 to 0.2 eV.", "r²SCAN+U can choose the wrong magnetic order, or give one to a crystal that really has none.", "A U can give moments to a compound with one d electron that really has none, as it does the metal SrVO₃, and VO₂, whose ions really pair."], "caution": "Some of these results are doubtful; see the notes after them.", "values": {"formation_energy_eV_per_atom": -1.547, "energy_above_hull_meV_per_atom": 0, "band_gap_eV": 2.13, "gap_is_direct": false, "least_direct_gap_eV": 2.17, "density_g_per_cm3": 3.6, "volume_Å3_per_atom": 13.87, "magnetic_order": "antiferromagnetic", "kind_of_order_is_decided_in_this_method": true, "net_moment_μB_per_formula_unit": 0.0, "dimensions_of_bonding": 3, "is_polar": false, "nearest_neighbours_Å": {"H–O": 1.2, "V–O": 1.62, "Se–O": 1.71, "K–O": 2.77}, "neighbours": {"K": "8 O at 2.77 to 2.96 Å", "V": "5 O (1 at 1.62, 2 at 1.99 and 2 at 2.01 Å) [VO₅ square pyramid; 1 more O at 2.46 Å]", "H": "2 O at 1.20 Å (180° apart)", "Se": "3 O at 1.71 Å [SeO₃ trigonal pyramid]", "O1": "1 V at 1.62 Å", "O2": "1 H at 1.20 Å, 1 Se at 1.71 Å and 2 K at 2.77 and 2.79 Å", "O3 and O4": "1 Se at 1.71 Å, 1 V at 1.99 to 2.01 Å (Se–O–V 119 to 121°) and 1 K at 2.82 to 2.96 Å"}, "shortest_distances_of_other_pairs_Å": {"K–V": 3.88}, "lowest_mixture_of_other_formulas": [{"formula": "K(H2SeO3)(HSeO3)", "space_group": "P2_1/c", "share_of_atoms": 0.333, "formation_energy_eV_per_atom": -1.174, "structure_is_from": "the Materials Project"}, {"formula": "KV2O4(SeO3)", "space_group": "Pnma", "share_of_atoms": 0.326, "formation_energy_eV_per_atom": -2.038, "structure_is_from": "the Materials Project"}, {"formula": "V(SeO3)2", "space_group": "P2_1/c", "share_of_atoms": 0.217, "formation_energy_eV_per_atom": -1.408, "structure_is_by_analogy": true}, {"formula": "K2Se2O5", "space_group": "Pbca", "share_of_atoms": 0.117, "formation_energy_eV_per_atom": -1.449, "structure_is_from": "the Materials Project"}, {"formula": "Se", "share_of_atoms": 0.007}], "energy_above_that_mixture_meV_per_atom": -17}, "structure": {"cell": {"a": 4.08, "b": 10.468, "c": 7.846, "beta": 96.7}, "sites": [["K", "2e", 0.4018, 0.25, 0.9445], ["V", "2e", 0.5538, 0.25, 0.4425], ["H", "2a", 0, 0, 0], ["Se", "4f", 0.2058, 0.5109, 0.3098], ["O", "2e", 0.9527, 0.25, 0.4527], ["O", "4f", 0.114, 0.5739, 0.1082], ["O", "4f", 0.4274, 0.1205, 0.2606], ["O", "4f", 0.4879, 0.1169, 0.6193]], "relaxed_in": "r²SCAN+U (U = 1 eV on V)", "before_relaxation": {"source": "a calculated one from the Materials Project", "space_group": "P2_1/m", "cell": {"a": 4.159, "b": 10.623, "c": 7.959, "beta": 96.84}, "sites": [["K", "2e", 0.3999, 0.25, 0.9471], ["V", "2e", 0.5505, 0.25, 0.4426], ["H", "2a", 0, 0, 0], ["Se", "4f", 0.2095, 0.5113, 0.3105], ["O", "2e", 0.9526, 0.25, 0.4521], ["O", "4f", 0.1153, 0.5735, 0.1079], ["O", "4f", 0.4271, 0.1208, 0.2605], ["O", "4f", 0.4841, 0.1171, 0.6195]]}}, "notes_on_the_results": {"notes": ["Through its 5 O, V shares corners with 4 Se. Through its 3 O, Se shares corners with 2 V. That count leaves out K.", "The relaxed crystal is itself among the listed phases, one from the Materials Project, and the Materials Project or the COD lists a sample in its space group.", "Occupations of the d shells' natural orbitals, out of 1 for each spin, with U = 1 eV on V: V, majority 0.99, 0.36, 0.29, 0.28, 0.24 and minority 0.31, 0.24, 0.22 × 2, 0.08.", "The electrons with a U may settle in several states, and this is the lowest that a search found in this cell.", "The band gap is indirect, from the zone-boundary point k = (0.5, 0.5, −0.5) to the zone-boundary point k = (0, 0.5, 0.5). The least direct gap lies at the zone-boundary point k = (0, 0.5, 0.5). Here k is in the reciprocal axes of the conventional cell."]}, "run_times": {"relaxation_and_ground_state": ["The learned potential PET-OMat, first guess at the structure, which DFT may not use (24 atoms): 12 s on 4 vCPUs (AMD EPYC).", "r²SCAN+U single point, 20 runs (spin-polarised): from 10 s (24 atoms, 36 k-points, light settings) to 39 s (24 atoms, 120 k-points) on 16 vCPUs (AMD EPYC), summing to 5.9 min.", "r²SCAN+U single point, 3 runs (24 atoms, light settings): from 16 s (36 k-points) to 26 s (20 k-points, spin-polarised) on 4 vCPUs (AMD EPYC), summing to 63 s.", "r²SCAN+U search for the lowest filling of the orbitals, 2 runs (24 atoms, 8 k-points, spin-polarised, light settings): 29 to 55 s each on 4 vCPUs (AMD EPYC).", "r²SCAN+U relaxation (24 atoms, 36 k-points, spin-polarised, 8 steps): 23 s on 16 vCPUs (AMD EPYC).", "r²SCAN+U single point with band energies, 2 runs (24 atoms, 120 k-points, spin-polarised): 33 s (bands at 21 k-points) and 85 s (bands at 83 k-points) on 16 vCPUs (AMD EPYC).", "Together these used 2.4 vCPU-hours."]}}